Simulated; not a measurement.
{"formula": "Rb2KAu3Sb2", "space_group": "R-3m", "property": "effective masses", "method": {"name": "r²SCAN+rVV10 without spin–orbit coupling or phonons, as the bare bands' conductivity masses, averaged over each edge's carriers at 300 K", "program": "The DFT code and BoltzTraP2 26.3.1", "known_error": "In our tests against HSE06 with spin–orbit coupling, r²SCAN's mean masses were 8% off for the electrons of 12 semiconductors and 13% off for the holes of nine, which were mostly too light."}, "notes": ["A carrier's mass is the harmonic mean over directions.", "The distance to the next band is the least at one k-point, among the states within 0.1 eV of the edge.", "Spin–orbit coupling on its heavy atoms can change the masses markedly.", "Coordinates of k are in the reciprocal axes of the conventional cell.", "The remaining notes are on the crystal's structure and ground state.", "The gap in r²SCAN+rVV10 is typically 20 to 30% too narrow, by our tests."], "structure": {"cell": {"a": 6.356, "c": 21.752}, "sites": [["Rb", "6c", 0, 0, 0.4198], ["K", "3a", 0, 0, 0], ["Au", "9d", 0.5, 0, 0.5], ["Sb", "6c", 0, 0, 0.2559]], "relaxed_in": "r²SCAN+rVV10", "starting_structure": "a calculated one from the Open Quantum Materials Database"}, "values": {"electron_mass_mₑ": 0.31, "electron_masses_by_direction_mₑ": {"in the ab plane": 0.21, "along c": 3.0}, "electron_density_of_states_mass_mₑ": 0.51, "effective_density_of_conduction_states_at_300_K_per_cm3": 9.2e+18, "conduction_bottom_at": "zone-boundary point k = (0, 0, 1.5)", "distance_to_the_next_conduction_band_eV": 0.67, "hole_mass_mₑ": 0.57, "hole_masses_by_direction_mₑ": {"in the ab plane": 0.86, "along c": 0.35}, "hole_density_of_states_mass_mₑ": 3.0, "effective_density_of_valence_states_at_300_K_per_cm3": 1.3e+20, "valence_top_at": "near k = (0.14, 0.43, 1)", "distance_to_the_next_valence_band_eV": 0.11}, "ground_state": {"method": "r²SCAN+rVV10", "program": "dft", "energy_above_hull_meV_per_atom": 26, "magnetic_order": "none"}, "run_times": {"this_property": ["r²SCAN+rVV10 single point with band energies, 2 runs (8 atoms, 50 k-points): 11 s (bands at 1 k-point) and 14 s (bands at 32 k-points) on 4 vCPUs (Intel Xeon).", "r²SCAN+rVV10 single point with band energies, 5 runs (8 atoms, 50 k-points): from 9 s (bands at 259 k-points) to 20 s (bands at 320 k-points) on 16 vCPUs (Intel Xeon), summing to 76 s.", "BoltzTraP2, band interpolation and Boltzmann transport (8 atoms, 4 bands, 709 irreducible k-points): 19 s on 4 vCPUs (AMD EPYC).", "Together these used 23 vCPU-minutes."]}}